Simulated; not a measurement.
{"formula": "Al4SiC4", "space_group": "P6_3mc", "property": "point defect", "of": {"defect": "N on C's site", "site": ["C", "2b", "1/3", "2/3", 0.9836]}, "method": {"name": "HSE06 supercell at one k-point, with the atoms held where r²SCAN left them after a search in PBEsol, and corrected for its size", "program": "VASP 6.6.1, with our DFT code for the band gap and the permittivities, and pydefect 0.10.1 for the correction", "known_error": "Twenty donors' levels were 0.13 eV from measured ones on average, but the eight deeper than 0.1 eV were 0.3 off and the worst 1.2."}, "notes": ["Only the nearest neighbours are listed, so longer bonds may be left out.", "A shallow level's depth isn't the hybrid's own, since the model takes its mass and permittivity from the study in r²SCAN.", "The remaining notes are on the crystal's structure and ground state.", "The gap in r²SCAN is typically 20 to 30% too narrow, by our tests."], "caution": "Some of these results are doubtful; see the notes after them.", "values": {"host_band_gap_eV": 1.94, "stable_charges": [1, 0], "further_charges_may_be_stable": true, "transition_levels": [{"charges": "+1/0", "above_valence_band_eV": 1.91, "below_conduction_band_eV": 0.02, "kind": "shallow donor"}]}, "structure": {"cell": {"a": 3.276, "c": 21.689}, "sites": [["Al", "2a", 0, 0, 0], ["Al", "2b", "1/3", "2/3", 0.0849], ["Al", "2b", "1/3", "2/3", 0.3035], ["Al", "2b", "1/3", "2/3", 0.8956], ["Si", "2a", 0, 0, 0.1858], ["C", "2a", 0, 0, 0.1], ["C", "2a", 0, 0, 0.3488], ["C", "2b", "1/3", "2/3", 0.2132], ["C", "2b", "1/3", "2/3", 0.9836]], "relaxed_in": "r²SCAN", "starting_structure": "a measured one from the Crystallography Open Database"}, "ground_state": {"method": "r²SCAN", "program": "our DFT code", "energy_above_hull_meV_per_atom": 51, "magnetic_order": "none"}, "notes_on_the_results": {"notes": ["Charges from +1 to −1 were calculated, in a supercell of 126 atoms whose images lie 8.7 Å apart. There, at one mean-value k-point, away from Γ, VASP relaxed twelve defect structures with PBEsol, and then, with r²SCAN, the best at each charge that the defect held. A relaxation stops, often at its first step in the second functional, once it is predicted to gain under 4 meV more in the first or 8 meV in the second, and that gain is counted. One that runs out of steps may have up to 50 meV left. The size correction (after Kumagai and Oba) uses a static permittivity of 13.6 to 16.2 by axis. Of three sites it is on the one that is lowest at a charge of +1, by 0.18 and 1.58 eV in PBEsol. Its other charges were started only there, and on another site its levels may differ. Of the four sites that C has, only three were calculated.", "VASP then ran HSE06 on two of the defect's structures and on the perfect cell, with the atoms held. Those are the states that were stable in r²SCAN or might become so, and the hybrid hasn't tested any other charge. The valence-band top is the perfect cell's highest level, moved by r²SCAN's step from its k-point to the true top, and the gap of 1.9 eV is HSE06's by our DFT code.", "As the Fermi level rises through the gap, the defect's charge goes from +1 to 0. (+1/0) is shallow: no deeper state of its electron was found, and a hydrogen-like model with a calculated band mass of 0.34 free-electron masses binds it by roughly 0.022 eV. No negative state was found to be stable in the gap.", "Counting from the valence-band top, the study from r²SCAN's energies, in the same gap, has (+1/0) shallow, about 0.022 eV from the conduction-band bottom by a hydrogen-like model.", "At a charge of +1, it has 4 Al at 1.86 to 1.89 Å, where C had 5 Al at 1.91 to 2.20 Å (of which 1 Al is now 2.81 Å away).", "In HSE06 some of the charge is in a band at a charge of 0, so that state is left out.", "At a charge of −1 the extra electrons spread widely from each of the search's usual starting structures that settled in PBEsol, whose conduction band lies too low. So four distorted starting structures were relaxed again at a k-point where that band lies 1.12 eV higher. None gave a settled structure with those electrons localised in the gap. A DX centre isn't ruled out.", "These further numbers aren't settled. A state at a charge of 0 isn't counted, since some of the charge is in a band. If it is counted, then by HSE06's own states, at +1 and 0, (+1/0) lies 0.16 eV inside the conduction band. The energy of so spread an electron depends on the cell. At its one k-point, the perfect crystal's lowest empty level lies 0.35 eV above the conduction-band bottom, and the electron gains up to 0.09 eV by exchange with itself.", "The remaining notes are on the crystal's structure and ground state.", "Learned potentials relaxed some other structures of this formula and put them higher, and DFT didn't calculate them, so one may still be lower."]}, "run_times": {"this_property": ["Our DFT code, r²SCAN single point (18 atoms, 98 k-points): 9 s on 4 vCPUs (Intel Xeon).", "Our DFT code, HSE06 single point (18 atoms, 128 k-points): 42 s on 16 vCPUs (AMD EPYC).", "Our DFT code, r²SCAN single point with band energies (18 atoms, 162 k-points, bands at 4 k-points): 12 s on 4 vCPUs (AMD EPYC).", "Our DFT code, r²SCAN DFPT Γ-point phonons, permittivity and Born charges with their ground state (18 atoms, 128 k-points, further k-points of its own for the field's response): 30 s on 16 vCPUs (AMD EPYC).", "pydefect, finite-size charge corrections, 12 runs: 2 to 4 s each on 4 vCPUs (AMD EPYC), summing to 39 s.", "Its runs, timed or not, include those on the perfect crystal, and the semilocal search for the defect's structures."]}}